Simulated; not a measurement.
{"formula": "Fe5O(PO4)3", "space_group": "P-1", "property": "relaxed structure and formation energy", "method": {"name": "r²SCAN+U (U = 2.5 eV on Fe)", "program": "dft", "known_error": "On oxides and halides with a U in our tests, it missed measured formation enthalpies by 0.03 eV per atom and volumes by 1% on average. Its competing phases and elements may have used any of our builds. Put on one zero, their energies agreed within 0.13 meV per atom in nine of ten, but about one magnetic run in fifty ended in another state."}, "notes": ["DFT took every step of the relaxation. No distortion of lower symmetry was looked for, except any that an order of spins or orbitals brings, so the crystal may be unstable against one.", "The hull is built from a list of measured and predicted phases of these elements, in the same method. Most of those were relaxed by a learned potential and then loosely by DFT, which in a few left the potential's cell as it was.", "The energies of the metals with a U, and of O₂, F₂ and Cl₂, each have a shift that is fitted to measured formation enthalpies.", "A label such as Fe1 counts that element's sites, in the structure's order.", "The formation energy is relative to Fe's fitted energy, black P (measured enthalpies usually start from red P or else from white P, which lies higher) and O₂'s fitted energy.", "Its gap is called direct or indirect in the zone of the magnetic cell, which is twice as large as the crystal's primitive cell and folds its bands.", "In our tests on oxides, the gap in r²SCAN with a U missed measured ones by 0.5 eV on average, and was about as often too wide as too narrow.", "r²SCAN+U can choose the wrong magnetic order, or give one to a crystal that really has none."], "caution": "Some of these results are doubtful; see the notes after them.", "structure": {"cell": {"a": 6.27, "b": 8.501, "c": 9.497, "alpha": 95.09, "beta": 90.8, "gamma": 91.12}, "sites": [["Fe", "2i", -0.0001, 0.3816, 0.2219], ["Fe", "2i", 0.2397, 0.0753, 0.1172], ["Fe", "2i", 0.2442, 0.2561, 0.5535], ["Fe", "2i", 0.2537, 0.3282, 0.898], ["Fe", "2i", 0.4932, 0.3796, 0.2319], ["P", "2i", 0.2446, 0.6084, 0.4786], ["P", "2i", 0.249, 0.6731, 0.0854], ["P", "2i", 0.2593, 0.9648, 0.7618], ["O", "2i", 0.0459, 0.6076, 0.1534], ["O", "2i", 0.0573, 0.8542, 0.7662], ["O", "2i", 0.06, 0.7127, 0.4523], ["O", "2i", 0.2292, 0.4487, 0.3795], ["O", "2i", 0.2248, 0.3114, 0.1076], ["O", "2i", 0.2515, 0.8491, 0.102], ["O", "2i", 0.2352, 0.5552, 0.6347], ["O", "2i", 0.2462, 0.6094, 0.9254], ["O", "2i", 0.2587, 0.0511, 0.6292], ["O", "2i", 0.2548, 0.0868, 0.8931], ["O", "2i", 0.4498, 0.607, 0.1533], ["O", "2i", 0.4569, 0.6888, 0.4613], ["O", "2i", 0.4602, 0.862, 0.7726]], "relaxed_in": "r²SCAN+U (U = 2.5 eV on Fe)", "before_relaxation": {"source": "a calculated one from the Materials Project", "space_group": "P-1", "cell": {"a": 6.236, "b": 8.534, "c": 9.639, "alpha": 94.89, "beta": 90.61, "gamma": 90.02}, "sites": [["Fe", "2i", 0.0051, 0.3742, 0.2273], ["Fe", "2i", 0.2465, 0.0827, 0.1203], ["Fe", "2i", 0.2499, 0.2614, 0.5596], ["Fe", "2i", 0.2529, 0.3346, 0.8982], ["Fe", "2i", 0.4833, 0.3751, 0.2308], ["P", "2i", 0.2479, 0.6083, 0.4802], ["P", "2i", 0.248, 0.6766, 0.087], ["P", "2i", 0.2555, 0.972, 0.7634], ["O", "2i", 0.0447, 0.6072, 0.1533], ["O", "2i", 0.049, 0.8675, 0.7707], ["O", "2i", 0.0517, 0.709, 0.4551], ["O", "2i", 0.2423, 0.4492, 0.3818], ["O", "2i", 0.243, 0.3136, 0.0961], ["O", "2i", 0.2445, 0.8543, 0.1096], ["O", "2i", 0.2475, 0.5548, 0.6343], ["O", "2i", 0.2523, 0.6171, 0.9281], ["O", "2i", 0.2571, 0.0562, 0.6303], ["O", "2i", 0.2577, 0.0934, 0.8946], ["O", "2i", 0.4522, 0.6086, 0.1569], ["O", "2i", 0.4523, 0.6995, 0.4599], ["O", "2i", 0.4604, 0.8656, 0.7725]]}}, "values": {"formation_energy_eV_per_atom": -2.071, "energy_above_hull_meV_per_atom": 56, "band_gap_eV": 0.98, "gap_is_direct": false, "least_direct_gap_eV": 0.99, "density_g_per_cm3": 3.82, "volume_Å3_per_atom": 12.0, "magnetic_order": "antiferromagnetic", "kind_of_order_is_decided_in_this_method": false, "net_moment_μB_per_formula_unit": 0.0, "dimensions_of_bonding": 3, "is_polar": false, "nearest_neighbours_Å": {"P–O": 1.49, "Fe–O": 1.87}, "neighbours": {"Fe1": "6 O at 1.87 to 2.10 Å [FeO₆ octahedron, uneven bonds, angles 78 to 106°]", "Fe2": "5 O at 1.92 to 2.24 Å [distorted FeO₅ trigonal bipyramid]", "Fe3": "5 O (3 at 1.93 to 1.95 and 2 at 2.43 to 2.59 Å)", "Fe4": "5 O (4 at 2.01 to 2.05 and 1 at 2.38 Å)", "Fe5": "6 O at 2.08 to 2.24 Å [FeO₆ octahedron, angles 77 to 110°]", "P1, P2 and P3": "4 O at 1.49 to 1.59 Å", "O1, O2, O10, O11 and O13": "1 P at 1.54 to 1.57 Å and 2 Fe at 2.01 to 2.24 Å", "O3, O6, O9 and O12": "1 P at 1.49 to 1.51 Å and 1 Fe at 1.92 to 1.95 Å (P–O–Fe 145 to 177°)", "O4 and O8": "1 P at 1.57 to 1.58 Å and 3 Fe at 2.08 to 2.43 Å", "O5": "4 Fe (1 at 1.87, 2 at 2.02 and 1 at 2.09 Å)", "O7": "1 P at 1.59 Å and 3 Fe (1 at 2.07, 1 at 2.14 and 1 at 2.59 Å)"}, "shortest_distances_of_other_pairs_Å": {"Fe–Fe": 3.09}, "lowest_mixture_of_other_formulas": [{"formula": "Fe3(PO4)2", "space_group": "P2_1/c", "share_of_atoms": 0.774, "formation_energy_eV_per_atom": -2.156, "structure_is_from": "the Materials Project"}, {"formula": "Fe7(PO4)6", "space_group": "P-1", "share_of_atoms": 0.147, "formation_energy_eV_per_atom": -2.199, "structure_is_from": "the Materials Project"}, {"formula": "Fe2O3", "space_group": "R-3c", "share_of_atoms": 0.079, "formation_energy_eV_per_atom": -1.703, "structure_is_from": "the Materials Project"}], "energy_above_that_mixture_meV_per_atom": 56, "lower_form_from_a_second_start": {"space_group": "P2_1/m", "cell": {"a": 8.509, "b": 6.218, "c": 9.782, "beta": 95.28}, "sites": [["Fe", "2e", 0.0872, 0.25, 0.1197], ["Fe", "2e", 0.267, 0.25, 0.5635], ["Fe", "2e", 0.3459, 0.25, 0.9145], ["Fe", "4f", 0.393, 0.0024, 0.2338], ["P", "2e", 0.6142, 0.25, 0.4839], ["P", "2e", 0.6839, 0.25, 0.0839], ["P", "2e", 0.9814, 0.25, 0.7849], ["O", "2e", 0.0751, 0.25, 0.6622], ["O", "2e", 0.0982, 0.25, 0.9182], ["O", "2e", 0.3128, 0.25, 0.1183], ["O", "2e", 0.4597, 0.25, 0.386], ["O", "2e", 0.552, 0.25, 0.6341], ["O", "2e", 0.6157, 0.25, 0.931], ["O", "2e", 0.8631, 0.25, 0.0971], ["O", "4f", 0.123, 0.5444, 0.2098], ["O", "4f", 0.2883, 0.551, 0.53], ["O", "4f", 0.3773, 0.5478, 0.8466]]}}, "notes_on_the_results": {"notes": ["Through its 5 to 6 O, each Fe shares edges with 0 to 4 Fe and 0 to 1 P, and corners with 0 to 4 Fe (Fe–O–Fe 104 to 127°) and 3 to 5 P. Through its 4 O, P1 shares an edge with 1 Fe, and corners with 6 Fe. Through its 4 O, P2 shares corners with 8 Fe. Through its 4 O, P3 shares corners with 7 Fe.", "Started from a learned potential's guess instead, DFT relaxes the crystal into another form, with space group P2_1/m and 12.27 Å³ per atom, which is 5 meV per atom lower, and which the energy above the hull doesn't count. That form is antiferromagnetic, with moments of up to 3.90 μB within atomic spheres.", "Neighbours in that form: Fe1 has 5 O at 1.90 to 2.04 Å [FeO₅ trigonal bipyramid]. Fe2 has 5 O (3 at 1.91 to 1.97 and 2 at 2.46 to 2.50 Å). Fe3 has 5 O at 1.99 to 2.29 Å [distorted FeO₅ trigonal bipyramid]. Fe4 has 6 O at 1.99 to 2.31 Å [FeO₆ octahedron, uneven bonds, angles 76 to 111°]. P1, P2 and P3 have 4 O at 1.50 to 1.61 Å. O1, O7 and O9 have 1 P at 1.50 to 1.52 Å and 1 Fe at 1.90 to 1.97 Å (P–O–Fe 152 to 178°). O2 and O10 have 1 P at 1.54 to 1.57 Å and 2 Fe at 1.98 to 2.19 Å. O3 has 4 Fe (1 at 1.92, 2 at 1.99 and 1 at 2.04 Å). O4 and O5 have 1 P at 1.55 to 1.61 Å and 3 Fe (2 at 2.06 to 2.18 and 1 at 2.46 to 2.50 Å). O6 has 1 P at 1.55 Å and 3 Fe (2 at 2.25 and 1 at 2.29 Å). O8 has 1 P at 1.56 Å and 2 Fe at 2.04 and 2.31 Å. The shortest Fe–Fe distance is 3.08 Å.", "The other values and the later notes are of the crystal, and not of that form.", "No other structure of this formula was found to lie lower.", "The magnetic order is undecided, since the lowest states are too close to rank with confidence.", "Occupations of the d shells' natural orbitals, out of 1 for each spin, with U = 2.5 eV on Fe: Fe1, majority 1.00 × 3, 0.99 × 2 and minority 0.27, 0.19, 0.13, 0.11, 0.08; Fe2, majority 1.00 × 4, 0.98 and minority 0.99, 0.12, 0.04 × 3; Fe3, majority 1.00 × 3, 0.99, 0.97 and minority 0.93, 0.12, 0.08, 0.04, 0.03; Fe4, majority 1.00, 0.99 × 3, 0.98 and minority 0.99, 0.11, 0.09, 0.05, 0.04. Other sites are left out.", "The electrons with a U may settle in several states, and this is the lowest that a search found in this cell."]}, "run_times": {"relaxation_and_ground_state": ["The learned potential PET-OMat, first guess at the structure, which DFT may not use (42 atoms): 15 s on 4 vCPUs (AMD EPYC).", "r²SCAN+U single point, 150 runs: from 24 s (84 atoms, 6 k-points, spin-polarised, light settings) to 5.0 min (84 atoms, 24 k-points, spin-polarised, light settings) on 16 vCPUs, summing to 4.3 h.", "r²SCAN+U search for the lowest filling of the orbitals, 4 runs (spin-polarised, light settings): from 1.9 min (84 atoms, 4 k-points) to 14 min (42 atoms, 8 k-points) on 16 vCPUs (Intel Xeon), summing to 27 min.", "r²SCAN+U relaxation, 11 runs (spin-polarised): from 76 s (42 atoms, 80 k-points, 2 steps) to 7.4 min (84 atoms, 24 k-points, 8 steps) on 16 vCPUs (Intel Xeon), summing to 39 min.", "r²SCAN+U single point with band energies, 2 runs (84 atoms, 40 k-points, spin-polarised): 1.7 min (bands at 45 k-points) and 6.9 min (bands at 107 k-points) on 16 vCPUs.", "Together these used 89 vCPU-hours."]}}